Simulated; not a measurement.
{"formula": "AgAsS2O8", "space_group": "R-3", "property": "refractive index and optical absorption", "method": {"name": "r²SCAN by independent particles, moved to HSE06's gap, without excitons, local fields, phonons or spin–orbit coupling", "program": "dft", "known_error": "In our tests on 54 crystals with direct gaps over 1.2 eV, it missed the refractive index measured below the gap by 3% on average, while Abbe numbers were about a quarter too high, and absorption near the edge was often only half the measured."}, "notes": ["Coordinates of k are in the reciprocal axes of the conventional cell.", "The remaining notes are on the crystal's structure and ground state.", "r²SCAN puts Cu's and Ag's filled d levels too high, so such a compound's gap is typically 0.8 to 1.5 eV too narrow, and can close."], "structure": {"cell": {"a": 4.82, "c": 21.869}, "sites": [["Ag", "3a", 0, 0, 0], ["As", "3b", 0, 0, 0.5], ["S", "6c", 0, 0, 0.2491], ["O", "6c", 0, 0, 0.3154], ["O", "18f", 0.002, 0.2925, 0.2255]], "relaxed_in": "r²SCAN", "starting_structure": "a calculated one from the Alexandria database"}, "values": {"refractive_index_at_long_wavelengths": 1.92, "electronic_permittivity": 3.67, "refractive_index_at_589_nm": 1.96, "refractive_index_at_589_nm_by_polarisation": {"across c": 1.95, "along c": 1.98}, "birefringence_at_long_wavelengths": 0.027, "birefringence_at_589_nm": 0.029, "abbe_number": 31, "onset_of_direct_absorption_at_1_per_μm_eV": 5.12, "onset_above_band_gap_eV": 0.22, "onset_of_direct_absorption_at_10_per_μm_eV": 5.19, "direct_absorption_at_589_nm_per_μm": 0, "efficiency_of_an_ideal_solar_cell_0.5_μm_thick_by_direct_absorption_percent": 0.0}, "ground_state": {"method": "r²SCAN", "program": "dft", "energy_above_hull_meV_per_atom": 73, "magnetic_order": "none"}, "notes_on_the_results": {"notes": ["Every transition is moved up by 1.01 eV, which makes the least direct gap 5.12 eV, as in HSE06. The band gap in HSE06 is 4.91 eV, and without phonons nothing is absorbed between the two.", "The transition across r²SCAN's least direct gap, at a point near k = (0.06, −0.05, 1.5), is allowed: its Kane energy 2|p|²/m is 1.29 eV, as a mean over polarisations (0.00 across c and 3.9 along c).", "The polarisations' onsets lie close together: their spread, from where one reaches 1 per μm to where all do, is 0.04 eV.", "Up to 12 eV, the mean ε₂, smoothed by 0.1 eV, has 6 peaks, of which the lowest in energy and the most prominent are 5.7 at 5.7 eV, 4.5 at 6.2 eV, 2.8 at 7.9 eV and 3.5 at 8.7 eV.", "The onsets share the error of HSE06's gap. In our tests on crystals other than halides to which it gave 4 to 6 eV, HSE06 missed 14 measured band gaps by 0.4 eV on average, nearly always too narrow, and 28 edges of absorption by as much, either way."]}, "run_times": {"this_property": ["HSE06 single point with band energies (12 atoms, 32 k-points, bands at 3 k-points): 16 s on 16 vCPUs (AMD EPYC).", "r²SCAN single point with independent-particle optics (12 atoms, 108 k-points, 81 bands, k·p interpolation between the k-points): 26 s on 4 vCPUs (AMD EPYC).", "r²SCAN single point with independent-particle optics (12 atoms, 108 k-points, 1 k-point for the optics, 21 empty bands): 10 s on 4 vCPUs (AMD EPYC).", "Together these used 6.7 vCPU-minutes."]}}